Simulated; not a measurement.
{"formula": "Pd3Cu", "space_group": "I4/mmm", "property": "magnetic moments under pressure", "method": {"name": "r²SCAN, from cells of slightly less and more volume with the shape and atoms relaxed, at 0 K", "program": "dft", "known_error": "In our tests of r²SCAN on three strongly magnetic metals, the net moment's fall with pressure was within 12% of the measured one in two of them, but three times too small in YFe₂, and in 29 crystals whose d ln m/d ln V was 1 or more, another meta-GGA found no magnetic order in half, and typically differed by a factor of two in the rest."}, "caution": "The crystal's structure or ground state is in some doubt; see the notes after the results.", "structure": {"cell": {"a": 3.825, "c": 7.746}, "sites": [["Pd", "2a", 0, 0, 0], ["Pd", "4d", 0, 0.5, 0.25], ["Cu", "2b", 0, 0, 0.5]], "relaxed_in": "r²SCAN", "starting_structure": "a calculated one from the Materials Project"}, "values": {"log_moment_slope_with_log_volume": 1.53, "hydrostatic_bulk_modulus_GPa": 178}, "ground_state": {"method": "r²SCAN", "program": "dft", "energy_above_hull_meV_per_atom": 6, "magnetic_order": "ferromagnetic", "kind_of_order_is_decided_in_this_method": false}, "notes_on_the_results": {"notes": ["With 2% less and more volume (steps of 0.02 in ln V), and the shape and atoms relaxed, in the same magnetic order, the pressure changes by +3.75 and −3.36 GPa, which is a bulk modulus of 178 GPa. Each 1% of volume changes a by 0.34% and c by 0.32%.", "The integral of the spin density's size, which is 0.18 μB per atom, changes by −3.22% when squeezed and by +2.91% when stretched, so d ln m/d ln V is 1.53. The net moment changes by −0.019 and +0.017 μB per formula unit.", "The remaining notes are on the crystal's structure and ground state.", "Another structure of this formula, one built by analogy with a form of Pd₃Au, in space group Pm-3m, lies 6 meV per atom below the crystal.", "The magnetic order is undecided, since the lowest states are too close to rank with confidence. DFT often gives a metal weak moments that the real one lacks, so this one's may not be real."]}, "run_times": {"this_property": ["r²SCAN relaxation in a fixed cell, 5 runs (4 atoms, 3,456 k-points, spin-polarised, 1 step): 6 to 17 s each on 16 vCPUs, summing to 55 s."]}}